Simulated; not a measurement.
{"formula": "Ba6PtAgAu", "space_group": "P-31c", "property": "orbital make-up of the electronic states", "method": {"name": "r²SCAN, with Löwdin's projections of the states", "program": "our DFT code", "known_error": "In our tests on 61 crystals, our DFT code and VASP agreed within 0.05 eV on a centre and 1 point on a share nine times in ten, but another choice of orbitals often changes a share by 10 to 60% of itself, and typically moves a centre by 0.1 eV, or by 0.3 for an early metal's d and 0.7 for a metal's p."}, "notes": ["Our DFT code projects the states on free atoms' orbitals, made orthogonal by Löwdin's method, and our own script averages over energy, so counts and shares are approximate.", "A shell's centre is the mean energy of the middle 80% of its filled states, over all its element's atoms, and its marks are the means around their 10% and 90% points. Its count includes its share of the bonds, so a formally empty shell has one too.", "Energies are from the Fermi level, and states are counted down to −12 eV, or −17 for Ba 5p. A shell may have gaps between its marks, so its centre is a mean and needn't be a level. Weight in a distant band can pull a mark far out, and the centre too.", "Densities of states are of both spins, and are converged to about 5%, except beside narrow peaks and in dips. Those at the Fermi level are averaged over about 0.1 eV, so beside a steep edge they take in its tail.", "The rest of the states lies in shells that aren't named, such as most elements' outer s, or in no orbital, as between the atoms. Most metals' empty p shells aren't projected on, so their neighbours' counts and shares take in part of that weight.", "The empty d shell of Ba is projected on for the shares, and not for the counts.", "The d shell of Ba is wide enough to take in part of the neighbours' states, so its weight at the Fermi level can be too high.", "These states are calculated without spin–orbit coupling, which would split Au 5d, Ba 5p and Pt 5d."], "structure": {"cell": {"a": 8.08, "c": 15.239}, "sites": [["Ba", "12i", 0.0125, 0.3489, 0.1318], ["Pt", "2c", "1/3", "2/3", 0.25], ["Ag", "2b", 0, 0, 0], ["Au", "2d", "2/3", "1/3", 0.25]], "relaxed_in": "r²SCAN", "starting_structure": "a calculated one from the Alexandria database"}, "values": {"filled_shells": {"Ba 5p": {"electrons_per_atom": 6.0, "centre_eV": -14.53, "lower_mark_eV": -14.7, "upper_mark_eV": -14.4}, "Pt 5d": {"electrons_per_atom": 9.5, "centre_eV": -3.12, "lower_mark_eV": -3.2, "upper_mark_eV": -3.0}, "Ag 4d": {"electrons_per_atom": 9.9, "centre_eV": -5.01, "lower_mark_eV": -5.1, "upper_mark_eV": -4.9}, "Au 5d": {"electrons_per_atom": 9.8, "centre_eV": -4.89, "lower_mark_eV": -5.0, "upper_mark_eV": -4.8}}, "states_at_the_fermi_level_per_eV_per_atom": 0.51, "mean_states_per_eV_per_atom_in_ranges_from_the_fermi_level": {"−1.5 to 0 eV": 0.59, "−0.3 to 0 eV": 0.55, "0 to 0.3 eV": 0.7, "0 to 1.5 eV": 1.43}, "shares_at_the_fermi_level_percent": {"Ba 5d": 67, "Pt 5d": 1, "the rest": 31}, "states_at_the_fermi_level_per_eV_per_atom_of_its_element": {"Ba 5d": 0.51, "Pt 5d": 0.039, "Ag 4d": 0.009, "Au 5d": 0.014}}, "ground_state": {"method": "r²SCAN", "program": "our DFT code", "energy_above_hull_meV_per_atom": 17, "magnetic_order": "none"}, "notes_on_the_results": {"notes": ["Within 1.5 eV of the Fermi level the density of states, per eV and atom and averaged over about 0.1 eV, is highest (2.33) at +0.75 eV. It stays above half of that from +0.38 to +1.43 eV. Unaveraged, it is under 0.002, as in a gap or a very light band, from about −2.28 to −1.28 eV."]}, "run_times": {"this_property": ["Our DFT code, r²SCAN single point with density of states, 2 runs (18 atoms, 75 k-points, 500-point k-mesh for the density of states): 69 to 76 s each on 16 vCPUs (AMD EPYC).", "Of these, the runs added for the analysis of the shells (methods run: r²SCAN) used 18 vCPU-minutes.", "Of these, the runs added for the analysis of the Fermi level (methods run: r²SCAN) used 20 vCPU-minutes.", "A calculation may also rest on runs that weren't added for it."]}}